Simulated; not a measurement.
{"formula": "TiO2", "space_group": "P4_2/mnm", "property": "dielectric response", "method": {"name": "r²SCAN perturbation theory, at 0 K", "program": "dft"}, "notes": ["The indices and the reflectance, at normal incidence, hold well below the gap and above the vibrations, and the polarisability is by Clausius and Mossotti's relation. A single permittivity is a mean over directions, and the single index and the reflectance follow from the mean electronic permittivity. The principal indices are listed lowest first, and the birefringence is their spread.", "Tensors have x along a and y in the plane of a and b, and a Born tensor is that of the atom at its site's listed position, with a row for each direction of the field.", "The listed frequencies are harmonic, at Γ and transverse, with each degenerate set given once. Stability away from Γ wasn't calculated.", "The remaining notes are on the crystal's structure and ground state.", "A real form can lie above another if it is made at high pressure or temperature. DFT can also misrank two forms, as r²SCAN puts rutile above anatase, and hcp Co above bcc.", "The gap in r²SCAN is typically 20 to 30% too narrow, by our tests."], "caution": "Some of these results are doubtful; see the notes after them.", "values": {"static_permittivity": null, "electronic_permittivity": 7.0, "ionic_permittivity": null, "refractive_index": 2.64, "principal_refractive_indices": [2.566, 2.566, 2.796], "birefringence": 0.23, "reflectance_below_the_gap": 0.204, "electronic_polarisability_Å3_per_formula_unit": 4.97, "static_permittivity_tensor": null, "electronic_permittivity_tensor": [[6.58, 0, 0], [0, 6.58, 0], [0, 0, 7.82]], "born_charges_e": [{"site": "Ti", "mean": 6.6, "tensor": [[6.16, 0.96, 0], [0.96, 6.16, 0], [0, 0, 7.48]]}, {"site": "O", "mean": -3.3, "tensor": [[-3.08, -1.73, 0], [-1.73, -3.08, 0], [0, 0, -3.74]]}], "infrared_active_frequencies_cm-1": [82, 87, 376, 492], "permittivity_that_each_adds": null, "other_optical_frequencies_cm-1": [75, 147, 390, 435, 456, 600, 811], "highest_polar_longitudinal_frequency_cm-1": 793}, "measured": ["The measured highest Raman-active phonon that isn't an LO mode is 826 cm⁻¹, at room temperature, by Raman scattering, on a single crystal (Porto et al., Physical Review, 1967).", "The measured static permittivity is 251, along c, at 4 K, from capacitance measurements, on a single crystal (quoted by Bonkerud et al., Scientific Reports, 2021).", "The measured static permittivity is 114.9, in the basal plane, at 4 K, from capacitance measurements, on a single crystal (quoted by Bonkerud et al., Scientific Reports, 2021).", "The measured refractive index is 2.67, for light of 2,000 nm polarised along c, by minimum deviation in a prism, on a single crystal (Bond, Journal of Applied Physics, 1965).", "The measured refractive index is 2.424, for light of 2,000 nm polarised in the basal plane, by minimum deviation in a prism, on a single crystal (Bond, Journal of Applied Physics, 1965).", "A measured frequency includes anharmonicity, which a harmonic one leaves out, and a mode that the measurement doesn't see can lie higher.", "A static permittivity can change greatly with temperature where a phonon is soft.", "An index that is measured with visible or near-infrared light lies above its long-wavelength limit, and the more so the nearer the light is to the gap.", "Measured: electronic permittivity 7.3 (rutile, square of refractive index).", "Measured: electronic permittivity 7.33 (rutile, low temperature).", "Measured: highest zone-centre phonon 826 cm⁻¹ (rutile, Raman-active B2g mode).", "Measured: highest zone-centre phonon 826.6 cm⁻¹ (rutile, B2g mode, Raman scattering).", "Measured: refractive index 2.7 (rutile, pigment).", "Measured: refractive index 2.76 (rutile, powder, pigment).", "Measured: refractive index 2.584 (rutile, at 618 nm).", "Measured: size of the birefringence 0.287 (rutile, at 589 nm)."], "structure": {"cell": {"a": 4.597, "c": 2.953}, "sites": [["Ti", "2a", 0, 0, 0], ["O", "4f", 0.3046, 0.3046, 0]], "relaxed_in": "r²SCAN", "starting_structure": "a measured one from the Crystallography Open Database"}, "ground_state": {"method": "r²SCAN", "program": "dft", "energy_above_hull_meV_per_atom": 14, "magnetic_order": "none"}, "notes_on_the_results": {"notes": ["The static permittivity is too unsure to count as a result. It rests on a polar vibration so soft, at 82 cm⁻¹, that a small error in the forces would change it by more than a fifth. As calculated, the static permittivity would be 420 in the plane of a and b and 685 along c, with a mean of 508. The polar vibrations' mean frequency, weighted by what each adds and taken over inverse squares, is only roughly 85 cm⁻¹.", "The lowest optical vibration's kinetic energy is 100% Ti, and the highest one's 100% O.", "The structure's symmetry forbids piezoelectricity.", "The remaining notes are on the crystal's structure and ground state.", "The crystal lies 14 meV per atom above another structure of this formula, a measured one (COD 7206075) in space group I4_1/amd."], "on_the_method": {"known_error": "In our tests against measurements, in r²SCAN, electronic permittivities over 5, in transition metals' compounds, were typically 16% too high (12 crystals)."}}, "run_times": {"this_property": ["r²SCAN DFPT Γ-point phonons, permittivity and Born charges with their ground state (6 atoms, 216 k-points, 288-point k-mesh for the field's response in a reduced basis): 2.3 min on 4 vCPUs (Intel Xeon)."]}}